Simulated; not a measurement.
{"formula": "KCu2AsS3", "space_group": "P-1", "property": "spin–orbit splittings at the band edges", "method": {"name": "r²SCAN with spin–orbit coupling", "program": "dft", "known_error": "In our tests on 11 semiconductors with no atom heavier than tellurium, r²SCAN's split-off energies were typically 5% under the measured ones (in Carrier and Wei, arXiv:cond-mat/0403409), while its gaps are usually too narrow, and its spin splittings have had only one test against measurement (Sakano et al., arXiv:1205.3005)."}, "notes": ["The bands, and so the gap, were made self-consistent with spin–orbit coupling, with no atom moved.", "The crystal has an inversion, which with time reversal keeps every level twofold, so no band's spins are split.", "Coordinates of k are in the reciprocal axes of the conventional cell.", "The remaining notes are on the crystal's structure and ground state.", "r²SCAN puts Cu's and Ag's filled d levels too high, so such a compound's gap is typically 0.6 to 1.1 eV too narrow, and can close."], "values": {"r²SCAN_gap_without_the_coupling_eV": 1.39, "r²SCAN_gap_with_the_coupling_eV": 1.38, "valence_top_at": "Γ", "conduction_bottom_at": "near k = (0.15, 0.33, −0.02)", "valence_spin_splitting_meV": 0, "valence_spin_splitting_coefficient_α_eV_Å": 0, "conduction_spin_splitting_meV": 0, "conduction_spin_splitting_coefficient_α_eV_Å": 0}, "structure": {"cell": {"a": 6.296, "b": 8.884, "c": 10.322, "alpha": 90.68, "beta": 91.28, "gamma": 90.52}, "sites": [["K", "2i", 0.2059, 0.4331, 0.127], ["K", "2i", 0.2897, 0.5638, 0.6297], ["Cu", "2i", -0.0027, 0.0951, 0.3329], ["Cu", "2i", 0.0709, 0.8473, 0.0436], ["Cu", "2i", 0.4359, 0.1393, 0.5382], ["Cu", "2i", 0.4834, 0.2449, 0.8542], ["As", "2i", 0.0322, 0.8173, 0.348], ["As", "2i", 0.4851, 0.9502, 0.8549], ["S", "2i", 0.1338, 0.3017, 0.8264], ["S", "2i", 0.1359, 0.2703, 0.4738], ["S", "2i", 0.1526, 0.0826, 0.1382], ["S", "2i", 0.3519, 0.7293, 0.9458], ["S", "2i", 0.3534, 0.6978, 0.3355], ["S", "2i", 0.3648, 0.9144, 0.646]], "relaxed_in": "r²SCAN", "starting_structure": "a calculated one from the Materials Project"}, "ground_state": {"method": "r²SCAN", "program": "dft", "energy_above_hull_meV_per_atom": 12, "magnetic_order": "none"}, "notes_on_the_results": {"notes": ["Without the coupling, neither edge is a threefold level that lies clear of the other bands, so no split-off energy is given."]}, "run_times": {"this_property": ["r²SCAN+SOC single point with band energies (28 atoms, 18 k-points, with a search for the band edges over many further k-points): 38 s on 16 vCPUs (AMD EPYC)."]}}